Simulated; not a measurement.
{"formula": "Hf2RuAu", "space_group": "P4/mmm", "property": "orbital make-up of the electronic states", "method": {"name": "r²SCAN, with Löwdin's projections of the states", "program": "our DFT code", "known_error": "In our tests on 61 crystals, our DFT code and VASP agreed within 0.05 eV on a centre and 1 point on a share nine times in ten, but another choice of orbitals often changes a share by 10 to 60% of itself, and typically moves a centre by 0.1 eV, or by 0.3 for an early metal's d and 0.7 for a metal's p."}, "notes": ["Our DFT code projects the states on free atoms' orbitals, made orthogonal by Löwdin's method, and our own script averages over energy, so counts and shares are approximate.", "A shell's centre is the mean energy of the middle 80% of its filled states, over all its element's atoms, and its marks are the means around their 10% and 90% points. Its count includes its share of the bonds, so a formally empty shell has one too.", "Energies are from the Fermi level, and states are counted down to −12 eV, or −17 for Hf 5d. A shell may have gaps between its marks, so its centre is a mean and needn't be a level. Weight in a distant band can pull a mark far out, and the centre too.", "Densities of states are of both spins, and are converged to about 5%, except beside narrow peaks and in dips. Those at the Fermi level are averaged over about 0.1 eV, so beside a steep edge they take in its tail.", "The rest of the states lies in shells that aren't named, such as most elements' outer s, or in no orbital, as between the atoms. Most metals' empty p shells aren't projected on, so their neighbours' counts and shares take in part of that weight.", "These states are calculated without spin–orbit coupling, which would split Au 5d and Hf 5d."], "values": {"filled_shells": {"Hf 5d": {"electrons_per_atom": 3.0, "centre_eV": -2.91, "lower_mark_eV": -5.9, "upper_mark_eV": -0.4}, "Ru 4d": {"electrons_per_atom": 7.4, "centre_eV": -3.0, "lower_mark_eV": -4.4, "upper_mark_eV": -1.7}, "Au 5d": {"electrons_per_atom": 9.5, "centre_eV": -5.43, "lower_mark_eV": -6.4, "upper_mark_eV": -3.7}}, "states_at_the_fermi_level_per_eV_per_atom": 0.61, "mean_states_per_eV_per_atom_in_ranges_from_the_fermi_level": {"−1.5 to 0 eV": 0.48, "−0.3 to 0 eV": 0.64, "0 to 0.3 eV": 0.6, "0 to 1.5 eV": 0.88}, "shares_at_the_fermi_level_percent": {"Hf 5d": 66, "Ru 4d": 11, "Au 5d": 6, "the rest": 17}, "states_at_the_fermi_level_per_eV_per_atom_of_its_element": {"Hf 5d": 0.81, "Ru 4d": 0.28, "Au 5d": 0.13}}, "structure": {"cell": {"a": 3.208, "c": 7.065}, "sites": [["Hf", "2g", 0, 0, 0.232], ["Ru", "1c", 0.5, 0.5, 0], ["Au", "1d", 0.5, 0.5, 0.5]], "relaxed_in": "r²SCAN", "starting_structure": "a calculated one from the Alexandria database"}, "ground_state": {"method": "r²SCAN", "program": "our DFT code", "energy_above_hull_meV_per_atom": 101, "magnetic_order": "none"}, "notes_on_the_results": {"notes": ["Within 1.5 eV of the Fermi level the density of states, per eV and atom and averaged over about 0.1 eV, is highest (1.38) at +0.90 eV. Within 1.5 eV of the Fermi level it is lowest (0.29) at −1.35 eV."]}, "run_times": {"this_property": ["Our DFT code, r²SCAN single point with density of states (4 atoms, 605 k-points, 4,000-point k-mesh for the density of states): 45 s on 4 vCPUs (Intel Xeon)."]}}